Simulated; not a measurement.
{"formula": "Nb2Ir2GaSb", "space_group": "I-42d", "property": "dielectric response", "method": {"name": "r²SCAN perturbation theory, at 0 K", "program": "dft"}, "notes": ["In our tests on crystals that have gaps under 1.5 eV and no Pb or Bi, the electronic permittivity was up to 40% off.", "The indices and the reflectance, at normal incidence, hold well below the gap and above the vibrations, and the polarisability is by Clausius and Mossotti's relation. A single permittivity is a mean over directions, and the single index and the reflectance follow from the mean electronic permittivity. The principal indices are listed lowest first, and the birefringence is their spread.", "Tensors have x along a and y in the plane of a and b, and a Born tensor is that of the atom at its site's listed position, with a row for each direction of the field.", "The listed frequencies are harmonic, at Γ and transverse, with each degenerate set given once. Stability away from Γ wasn't calculated.", "The static permittivity is for a cell that keeps its shape, so it leaves out any part from a piezoelectric strain.", "The values leave out spin–orbit coupling.", "The remaining notes are on the crystal's structure and ground state.", "In an intermetallic compound, boride, carbide or silicide of a transition metal, the gap in r²SCAN can be too wide as well as too narrow."], "caution": "Some of these results are doubtful; see the notes after them.", "structure": {"cell": {"a": 6.107, "c": 12.198}, "sites": [["Nb", "8c", 0, 0, 0.2445], ["Ir", "8d", 0.2458, 0.25, 0.125], ["Ga", "4a", 0, 0, 0], ["Sb", "4b", 0, 0, 0.5]], "relaxed_in": "r²SCAN", "starting_structure": "a calculated one from the Open Quantum Materials Database"}, "values": {"static_permittivity": 29.4, "electronic_permittivity": 19.8, "ionic_permittivity": 9.59, "refractive_index": 4.45, "principal_refractive_indices": [4.434, 4.457, 4.457], "birefringence": 0.022, "reflectance_below_the_gap": 0.401, "electronic_polarisability_Å3_per_formula_unit": 23.4, "static_permittivity_tensor": [[29.6, 0, 0], [0, 29.6, 0], [0, 0, 29.0]], "electronic_permittivity_tensor": [[19.9, 0, 0], [0, 19.9, 0], [0, 0, 19.7]], "born_charges_e": [{"site": "Nb", "mean": 4.55, "tensor": [[4.72, 0.45, 0], [0.56, 4.45, 0], [0, 0, 4.48]]}, {"site": "Ir", "mean": -6.23, "tensor": [[-6.26, 0, 0], [0, -6.24, 0.14], [0, -0.11, -6.18]]}, {"site": "Ga", "mean": 1.46, "tensor": [[1.49, 0.1, 0], [-0.1, 1.49, 0], [0, 0, 1.41]]}, {"site": "Sb", "mean": 1.9, "tensor": [[1.85, -0.2, 0], [0.2, 1.85, 0], [0, 0, 1.99]]}], "infrared_active_frequencies_cm-1": [106, 111, 138, 139, 152, 166, 188, 192, 193, 203, 212, 224, 251, 257], "permittivity_that_each_adds": [0.04, 0.01, 0.07, 0.1, 0.04, 0.05, 0.12, 0.9, 0.38, 5.84, 1.78, 0.07, 0.0, 0.21], "other_optical_frequencies_cm-1": [126, 144, 145, 153, 178, 200, 213, 214, 250], "highest_polar_longitudinal_frequency_cm-1": 263}, "ground_state": {"method": "r²SCAN", "program": "dft", "energy_above_hull_meV_per_atom": 0, "magnetic_order": "none"}, "notes_on_the_results": {"notes": ["The k-mesh may be coarse for the vibrations. It wasn't refined further, since a small error in their forces would change the static permittivity by under 4%.", "The least direct gap is only 0.55 eV in r²SCAN, whose gaps are usually too narrow, so the electronic permittivity and the figures that grow with it may be too large. In our tests r²SCAN's ε∞ was 7% above measurement in GaAs, but 29% in Cu₂O, whose band edge has d states.", "Of the 9.59 that the ions add to the mean permittivity, 5.84 comes from the vibration at 203 cm⁻¹ (kinetic energy 55% Nb and 39% Ir), 1.78 from that at 212 cm⁻¹ (41% Ir, 38% Nb and 13% Sb) and 0.90 from that at 192 cm⁻¹ (74% Ga and 24% Ir). The lowest vibration that adds 0.1 or more is at 139 cm⁻¹ (39% Ga, 29% Nb and 23% Sb), and adds 0.10. The polar vibrations' mean frequency, weighted by what each adds and taken over inverse squares, is 201 cm⁻¹.", "The lowest optical vibration's kinetic energy is 66% Ir and 31% Sb, and the highest one's 70% Nb and 21% Sb."], "on_the_method": {"known_error": "In our tests against measurements, in r²SCAN, electronic permittivities over 5, in transition metals' compounds, were typically 16% too high (12 crystals), and static ones from 20 to 40 were 16% off (20, mostly measured at room temperature)."}}, "run_times": {"this_property": ["r²SCAN DFPT Γ-point phonons, permittivity and Born charges with their ground state (12 atoms, 200 k-points, further k-points of its own for the field's response): 4.8 min on 16 vCPUs (Intel Xeon)."]}}